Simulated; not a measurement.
{"formula": "RbBH4", "space_group": "F-43m", "property": "the elastic constants, and the bulk, shear and Young's moduli", "method": {"name": "small strains, starting from the crystal as relaxed in revTPSS", "program": "VASP 6.6.1", "run_in": "revTPSS", "as_run": ["VASP strained the relaxed crystal, in revTPSS."], "in_general": "The cell is strained slightly along each independent direction, its atoms are relaxed, and the elastic constants are read from the stresses, in the ground state's own method and magnetic order. The moduli are Hill's means for a dense polycrystal at 0 K. They say how a perfect crystal gives at first, and nothing of when it yields or breaks. Our DFT code, VASP or ABINIT gives the forces and stresses, and our own scripts fit the constants to them. Outside our DFT code they also relax the atoms, and they correct VASP's stress for its cutoff.", "caveats": ["At room temperature it is cubic, with its BH₄ ions oriented at random. This is an ordered cubic model, in which they all have the same orientation."]}, "notes": ["VASP strained the relaxed crystal, in revTPSS."], "values": {"bulk_modulus_in_GPa": 12, "shear_modulus_in_GPa": 8, "Young's_modulus_in_GPa": 19}, "structure": {"cell": {"a": 6.975}, "sites": [["Rb", "4a", 0, 0, 0], ["B", "4b", 0.5, 0.5, 0.5], ["H", "16e", 0.3982, 0.3982, 0.3982]], "relaxed_in": "revTPSS", "starting_structure": "a calculated one from the Materials Project"}, "notes_on_the_results": {"notes": ["Elastic constants in GPa (atoms relaxed under strains of about 1%): C₁₁ = 27.6, C₁₂ = 3.5, C₄₄ = 5.7.", "A polycrystal, by Hill's mean: bulk modulus 11.5 GPa, shear modulus 7.8 GPa, Young's modulus 19.0 GPa, Poisson's ratio 0.22."]}, "run_times": {"this_calculation": ["The learned potential PET-OMat, finite-difference Hessian to precondition DFT's relaxation, 2 runs (6 atoms): 8 s each on 4 vCPUs (AMD EPYC).", "VASP, revTPSS relaxation in a fixed cell for the elastic constants, 2 runs (6 atoms, 6×6×6 k-mesh, 3 steps): 1.9 to 2.0 min each on 4 vCPUs (AMD EPYC).", "Together these used 17 vCPU-minutes."]}}